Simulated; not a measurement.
{"formula": "Mn2VAl", "space_group": "P4/mmm", "property": "relaxed structure and formation energy", "method": {"name": "r²SCAN", "program": "dft", "known_error": "On magnetic metals in our tests, it missed measured formation enthalpies by 0.08 eV per atom and volumes by 2% on average. Its competing phases and elements may have used any of our builds. Put on one zero, their energies agreed within 0.13 meV per atom in nine of ten, but about one magnetic run in fifty ended in another state."}, "notes": ["A learned potential took the relaxation's first steps, and DFT finished it. No distortion of lower symmetry was looked for, except any that an order of spins or orbitals brings, so the crystal may be unstable against one.", "The hull is built from a list of measured and predicted phases of these elements, in the same method. Most of those were relaxed by a learned potential and then loosely by DFT, which in a few left the potential's cell as it was.", "In our tests the cohesive energies of 22 transition metals missed by 0.4 eV per atom on average, and a compound carries its elements' errors in proportion.", "The states at the Fermi level are averaged over about 0.1 eV.", "r²SCAN can give a metal moments that are too large, or that the real one lacks, and can choose the wrong order.", "r²SCAN's large moments on Mn made several metals' volumes over 5% too large in our tests."], "structure": {"cell": {"a": 4.256, "c": 3.073}, "sites": [["Mn", "2e", 0, 0.5, 0.5], ["V", "1a", 0, 0, 0], ["Al", "1c", 0.5, 0.5, 0]], "relaxed_in": "r²SCAN", "before_relaxation": {"source": "a calculated one from the Open Quantum Materials Database", "space_group": "P4/mmm", "cell": {"a": 4.044, "c": 2.976}, "sites": [["Mn", "2e", 0, 0.5, 0.5], ["V", "1a", 0, 0, 0], ["Al", "1c", 0.5, 0.5, 0]]}}, "values": {"formation_energy_eV_per_atom": -0.337, "energy_above_hull_meV_per_atom": 22, "cohesive_energy_eV_per_atom": 4.02, "band_gap_eV": 0.0, "states_at_fermi_level_per_eV_per_atom": 0.26, "unenhanced_sommerfeld_coefficient_mJ_per_K2_per_mol_of_atoms": 0.61, "density_g_per_cm3": 5.6, "volume_Å3_per_atom": 13.92, "magnetic_order": "ferrimagnetic", "kind_of_order_is_decided_in_this_method": true, "net_moment_μB_per_formula_unit": 4.0, "dimensions_of_bonding": 3, "is_polar": false, "nearest_neighbours_Å": {"Mn–Al": 2.62, "Mn–V": 2.62}, "neighbours": {"Mn": "4 V at 2.62 Å, 4 Al at 2.62 Å and 6 Mn (4 at 3.01 and 2 at 3.07 Å)", "V": "8 Mn at 2.62 Å, 4 Al at 3.01 Å and 2 V at 3.07 Å", "Al": "8 Mn at 2.62 Å, 4 V at 3.01 Å and 2 Al at 3.07 Å"}, "lowest_mixture_of_other_formulas": [{"formula": "V3Mn9Al4", "space_group": "R-3m", "share_of_atoms": 0.5, "formation_energy_eV_per_atom": -0.319, "structure_is_from": "the Materials Project"}, {"formula": "V5Mn7Al4", "space_group": "R3m", "share_of_atoms": 0.5, "formation_energy_eV_per_atom": -0.335, "structure_is_from": "the Materials Project"}], "energy_above_that_mixture_meV_per_atom": -10}, "measured": ["Measured on Mn2VAl (L2_1, Fm-3m): saturation moment per atom 0.455 μB.", "Measured on Mn2VAl (Fm-3m): saturation moment per atom 0.4575 μB (polycrystal, 5 K, SQUID VSM magnetisation)."], "notes_on_the_results": {"notes": ["The formation energy is relative to antiferromagnetic δ-Mn (lower in r²SCAN than its usual form), bcc V and fcc Al.", "The crystal lies 22 meV per atom above another structure of this formula, one from the Materials Project in space group Fm-3m. That structure has a formation energy of −0.359 eV per atom and 13.9 Å³ per atom, and is listed with 4 atoms in its primitive cell. On its own mesh of k-points, that structure's gap is zero in r²SCAN. The Materials Project or the COD lists a sample in that space group.", "Its electrons could fill whole bands, but these overlap the next by at least 1.94 eV."]}, "run_times": {"relaxation_and_ground_state": ["The learned potential PET-OMat, first guess at the structure, which DFT may not use (4 atoms): 8 s on 4 vCPUs (AMD EPYC).", "r²SCAN single point (4 atoms, 160 k-points, spin-polarised): 6 s on 4 vCPUs (AMD EPYC).", "r²SCAN relaxation (4 atoms, 784 k-points, spin-polarised, 8 steps): 21 s on 4 vCPUs (Intel Xeon).", "r²SCAN relaxation, 3 runs (spin-polarised): from 9 s (8 atoms, 324 k-points, 7 steps) to 14 s (4 atoms, 3,630 k-points, 5 steps) on 16 vCPUs, summing to 32 s.", "r²SCAN single point, 8 runs (spin-polarised, light settings): from 7 s (4 atoms, 512 k-points) to 27 s (8 atoms, 256 k-points) on 4 vCPUs, summing to 2.1 min.", "r²SCAN single point (8 atoms, 768 k-points, spin-polarised): 34 s on 16 vCPUs (Intel Xeon).", "r²SCAN single point with band energies (4 atoms, 3,630 k-points, bands at 354 k-points, spin-polarised): 9 s on 16 vCPUs (AMD EPYC).", "Together these used 31 vCPU-minutes."]}}